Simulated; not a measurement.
{"formula": "CaYTi2O6", "space_group": "Pc", "property": "magnetic ground state among collinear orders", "method": {"name": "r²SCAN+U (U = 1.4 eV on Ti)", "program": "dft", "known_error": "On oxides and halides with a U in our tests, it told rightly whether a magnet has a net moment or is an antiferromagnet in 158 of 184, missed measured ordered moments by 0.3 μB on average, and gave an order to 10 of 11 that really have none. Its competing phases and elements may have used any of our builds. Put on one zero, their energies agreed within 0.13 meV per atom in nine of ten, but about one magnetic run in fifty ended in another state."}, "notes": ["The moments are spins alone, and a site's is that within a sphere whose radius is about 0.4 of its atom's shortest bond.", "A label such as Ti1 counts that element's sites, in the structure's order.", "A U can give moments to a compound with one d electron that really has none, as it does the metal SrVO₃, and VO₂, whose ions really pair.", "With a U, an order of the d orbitals can distort a crystal far more than it really does."], "caution": "Some of these results are doubtful; see the notes after them.", "structure": {"cell": {"a": 5.351, "b": 5.531, "c": 9.344, "beta": 124.41}, "sites": [["Ca", "2a", 0, 0.1986, 0], ["Y", "2a", 0.4732, 0.3139, 0.4991], ["Ti", "2a", 0.2382, 0.2454, 0.7498], ["Ti", "2a", 0.7368, 0.2457, 0.2486], ["O", "2a", 0.1107, 0.0489, 0.3051], ["O", "2a", 0.3872, 0.4652, 0.1973], ["O", "2a", 0.4917, 0.0532, 0.6948], ["O", "2a", 0.5712, 0.2847, 0.9922], ["O", "2a", 0.8877, 0.2179, 0.506], ["O", "2a", 0.9934, 0.4589, 0.7978]], "relaxed_in": "r²SCAN+U (U = 1.4 eV on Ti)", "starting_structure": "a calculated one from the Materials Project"}, "values": {"magnetic_order": "ferromagnetic", "kind_of_order_is_decided_in_this_method": true, "net_moment_μB_per_formula_unit": 1.0, "magnetisation_T": 0.1, "site_moments_μB": {"Ti1": 0.11, "Ti2": 0.61}, "list_of_orders": [{"order": "parallel spins", "energy_meV_per_magnetic_atom": 0}, {"order": "spins opposed in none of the Ti2–Ti2 pairs at 5.35 Å, all at 5.41 Å and half at 5.45 Å", "energy_meV_per_magnetic_atom": 2.6}, {"order": "spins opposed in all of the Ti2–Ti2 pairs at 5.35 Å, all at 5.41 Å and half at 5.45 Å", "energy_meV_per_magnetic_atom": 2.7}, {"order": "spins opposed in none of the Ti2–Ti2 pairs at 5.35 Å, half at 5.41 Å and half at 5.45 Å", "energy_meV_per_magnetic_atom": 2.7}]}, "ground_state": {"method": "r²SCAN+U", "program": "dft", "energy_above_hull_meV_per_atom": 1}, "notes_on_the_results": {"notes": ["By their coarse meshes of k-points, the list's energies can be several meV off.", "The crystal's relaxation began in space group Pmn2_1 with 20 atoms in the primitive cell, and didn't keep that symmetry.", "This is the lowest state found from 13 collinear starts. The list's distances and energies, per magnetic atom, are from rougher runs with fewer k-points, on the structure relaxed from parallel spins. With the full k-points, and relaxed only where that promised a gain, the best other state (spins opposed in all of the pairs at 5.35 Å, all at 5.41 Å and half at 5.45 Å) lies 2.8 meV per magnetic atom higher. The list leaves out further states, from +2.7 up. The atoms that count as magnetic here are half of the Ti.", "The electrons with a U may settle in several states, and this is the lowest that a search found in this cell. The orbitals with a U have less symmetry than the starting structure, and the atoms were free to follow."]}}